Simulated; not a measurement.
{"conductor": "TaP (TaAs type)", "space_group": "I4_1md (109)", "shape": "a free-standing (100) film", "atoms_in_the_bare_cut's_repeat": "Ta8P8", "nominal_thickness_nm_at_r²SCAN's_lattice": 0.66, "series": ["The (100) films of TaP (TaAs type)", "Conductors' bare films of about 0.7 nm in thickness"], "about": "The ballistic conductance counts the channels that are open along the current, with the atoms at rest. It's the most that this perfect periodic structure could pass, with ideal contacts, and isn't a resistivity: a real line conducts far less once it's longer than a mean free path, and roughness can scatter its surface's states most.", "method": "Plane-wave PAW DFT in VASP, in r²SCAN, PBEsol, RPBE and PBEsol+SOC, at 450 eV, with the datasets P and Ta_pv, about 15 Å of vacuum and no dipole correction. The structure is r²SCAN's, and in PBEsol and RPBE it's scaled evenly to that method's own bulk volume, without being relaxed again. PBEsol+SOC adds spin–orbit coupling to PBEsol's converged potential, without further self-consistency. The self-consistent run, which gives the work function, has a Gaussian smearing of 0.06 eV, and k-points that span 60 Å or more. In its fixed potential we took the bands and their slopes at 108 k-points in r²SCAN. Our own script then continued each level linearly across its cell of that mesh, found the chemical potential at 300 K, and averaged the number of open channels over the electrons' energies. The bulk's values are calculated likewise, along the same direction, with our tests' finer mesh and shorter step, which may still leave them a few per cent too high. The nominal thickness is that of a layer that holds the conductor's atoms at the bulk's mean volume for an atom. The excess energy is at 0 K, over as much of the bulk crystal as its atoms make. 1 fΩ m² is 10⁻¹⁵ Ω m², and one quantum is 77.5 µS.", "structure_found_by": "It's a flat cut through the crystal. It keeps r²SCAN's bulk lattice along its plane, in the shortest repeat. PBEsol relaxed all its atoms, both as cut and from a shaken start with no symmetry. The shaken one ended no lower, to within 6 meV, so r²SCAN then relaxed the other. Longer repeats and other packings weren't searched, so it needn't be the lowest form, and a real film might reconstruct or break up. r²SCAN's relaxation has 0.1 eV of smearing, and k-points that span 40 Å or more. With those it also tried a start with parallel moments and one with mixed signs. No moment of 0.1 μB stayed that lowers the cell by 3 meV, so the final runs start with no spin.", "tests": "Our sums gave free electrons' exact conductance within 1% in one, two and three dimensions, but they can miscount at a node or a small gap, usually upwards, unless the mesh there is very fine. Several metals' bulk conductances are within about 1% of those that a second code, our DFT code, gave by another method, and CoSi's and CuAl2's within 3%. A finer mesh moved most tested bulks' by at most about 1%. In seven films, of Cu, Ru, Mo, NiAl, MoP, CoSi and NbAs, a cutoff of 600 eV, 5 Å more vacuum, denser k-points or a finer mesh for the bands moved r²SCAN's conductance by at most 1.1%, its excess energy by 0.4% and its work function by 0.03 eV (0.7%). ", "lab_check": "The conductance hasn't been checked against measurements. The work functions missed our check, on 24 clean faces of ten elements, in films of 1.5 nm or more, against Derry, Kern and Worth's recommended values (as arXiv:1902.07811 quotes them). On average r²SCAN's were 0.28 eV (5.9%) off, PBEsol's 0.20 eV (4.2%) and RPBE's 0.41 eV (8.7%), mostly too low, where our mark was 5%. Their changes between faces were 38 to 43% off, against a mark of 35%, though about 89% had the right sign.", "results": {"r²SCAN": {"ballistic_conductance_along": {"[010]": {"in_quanta_of_2e2_over_h_per_nm_of_width": 2.81, "per_area_of_the_cross_section_per_fOhm_m2": 0.327, "the_bulk's_per_fOhm_m2": 0.0484, "over_the_bulk's": 6.77, "quanta_with_the_chemical_potential_shifted_by_eV": {"-0.2": 3.4, "-0.1": 2.66, "+0.1": 2.39, "+0.2": 3.18}, "conductivity_over_the_bulk's_if_all_states_had_one_lifetime": 3.3}, "[001]": {"in_quanta_of_2e2_over_h_per_nm_of_width": 1.97, "per_area_of_the_cross_section_per_fOhm_m2": 0.229, "the_bulk's_per_fOhm_m2": 0.0235, "over_the_bulk's": 9.75, "quanta_with_the_chemical_potential_shifted_by_eV": {"-0.2": 1.6, "-0.1": 1.23, "+0.1": 2.13, "+0.2": 2.77}, "conductivity_over_the_bulk's_if_all_states_had_one_lifetime": 6.68}}, "density_of_states_at_the_chemical_potential_per_eV_and_atom_of_the_conductor": 0.429, "the_bulk's_density_of_states": 0.0328, "work_function_eV": 4.91, "excess_energy_eV_per_atom": 0.836, "excess_energy_per_nominal_surface_J_m2": 2.83}, "PBEsol": {"lengths_scaled_by": 0.994, "ballistic_conductance_along": {"[010]": {"in_quanta_of_2e2_over_h_per_nm_of_width": 3.49, "per_area_of_the_cross_section_per_fOhm_m2": 0.409, "the_bulk's_per_fOhm_m2": 0.0482, "over_the_bulk's": 8.49, "quanta_with_the_chemical_potential_shifted_by_eV": {"-0.2": 3.33, "-0.1": 3.25, "+0.1": 3.29, "+0.2": 3.95}, "conductivity_over_the_bulk's_if_all_states_had_one_lifetime": 4.88}, "[001]": {"in_quanta_of_2e2_over_h_per_nm_of_width": 1.96, "per_area_of_the_cross_section_per_fOhm_m2": 0.229, "the_bulk's_per_fOhm_m2": 0.0241, "over_the_bulk's": 9.5, "quanta_with_the_chemical_potential_shifted_by_eV": {"-0.2": 1.43, "-0.1": 1.26, "+0.1": 2.44, "+0.2": 3.32}, "conductivity_over_the_bulk's_if_all_states_had_one_lifetime": 6.9}}, "density_of_states_at_the_chemical_potential_per_eV_and_atom_of_the_conductor": 0.464, "the_bulk's_density_of_states": 0.0335, "work_function_eV": 4.86, "excess_energy_eV_per_atom": 0.874, "excess_energy_per_nominal_surface_J_m2": 2.99}, "RPBE": {"lengths_scaled_by": 1.0073, "ballistic_conductance_along": {"[010]": {"in_quanta_of_2e2_over_h_per_nm_of_width": 3.12, "per_area_of_the_cross_section_per_fOhm_m2": 0.36, "the_bulk's_per_fOhm_m2": 0.0478, "over_the_bulk's": 7.54, "quanta_with_the_chemical_potential_shifted_by_eV": {"-0.2": 3.54, "-0.1": 2.93, "+0.1": 2.71, "+0.2": 3.58}, "conductivity_over_the_bulk's_if_all_states_had_one_lifetime": 4.02}, "[001]": {"in_quanta_of_2e2_over_h_per_nm_of_width": 1.94, "per_area_of_the_cross_section_per_fOhm_m2": 0.224, "the_bulk's_per_fOhm_m2": 0.0239, "over_the_bulk's": 9.37, "quanta_with_the_chemical_potential_shifted_by_eV": {"-0.2": 1.64, "-0.1": 1.22, "+0.1": 2.28, "+0.2": 3.12}, "conductivity_over_the_bulk's_if_all_states_had_one_lifetime": 6.61}}, "density_of_states_at_the_chemical_potential_per_eV_and_atom_of_the_conductor": 0.469, "the_bulk's_density_of_states": 0.036, "work_function_eV": 4.7, "excess_energy_eV_per_atom": 0.739, "excess_energy_per_nominal_surface_J_m2": 2.46}, "PBEsol+SOC": {"lengths_scaled_by": 0.994, "ballistic_conductance_along": {"[010]": {"in_quanta_of_2e2_over_h_per_nm_of_width": 3.12, "per_area_of_the_cross_section_per_fOhm_m2": 0.366, "the_bulk's_per_fOhm_m2": 0.0333, "over_the_bulk's": 11.0, "quanta_with_the_chemical_potential_shifted_by_eV": {"-0.2": 3.43, "-0.1": 3.04, "+0.1": 2.8, "+0.2": 3.14}, "conductivity_over_the_bulk's_if_all_states_had_one_lifetime": 7.46}, "[001]": {"in_quanta_of_2e2_over_h_per_nm_of_width": 1.75, "per_area_of_the_cross_section_per_fOhm_m2": 0.205, "the_bulk's_per_fOhm_m2": 0.0184, "over_the_bulk's": 11.1, "quanta_with_the_chemical_potential_shifted_by_eV": {"-0.2": 1.53, "-0.1": 1.25, "+0.1": 2.29, "+0.2": 2.68}, "conductivity_over_the_bulk's_if_all_states_had_one_lifetime": 9.88}}, "density_of_states_at_the_chemical_potential_per_eV_and_atom_of_the_conductor": 0.459, "the_bulk's_density_of_states": 0.0335}}, "agreement_on_the_conductance_per_area": {"[010]": {"range_across_methods_as_percent_of_their_mean": 22, "it_is": "above the bulk's in every method"}, "[001]": {"range_across_methods_as_percent_of_their_mean": 11, "it_is": "above the bulk's in every method"}}, "inside_the_film": {"about": "In r²SCAN. The shares of the conductance along [010] weigh each state by its projections on the atoms' spheres, which favour d orbitals.", "layers": 4, "spacings_of_the_top_layers_in_the_bulk_and_here_A": [[1.662, 1.558], [1.662, 1.739], [1.662, 1.558]], "percent_of_the_conductance_by_layer_from_the_top": [["Ta2P2", 33.5], ["Ta2P2", 16.5], ["Ta2P2", 16.5], ["Ta2P2", 33.5]]}, "structure_in_r²SCAN": {"repeat_A": [[3.3248, 0.0, 0.0], [0.0, 11.3964, 0.0]], "currents'_directions": {"[010]": [1.0, 0.0, 0.0], "[001]": [0.0, -1.0, 0.0]}, "atoms_A": [["P", 0.0, 1.837, 7.363], ["P", 1.662, 10.198, 7.44], ["Ta", 0.0, 8.385, 7.754], ["Ta", 1.662, 5.987, 7.735], ["P", 1.662, 7.636, 9.448], ["P", 0.0, 4.859, 9.182], ["Ta", 1.662, 2.881, 8.937], ["Ta", 0.0, -0.028, 8.955], ["P", 0.0, 1.938, 10.552], ["P", 1.662, 10.557, 10.818], ["Ta", 0.0, 8.579, 11.063], ["Ta", 1.662, 5.67, 11.045], ["P", 1.662, 7.536, 12.637], ["P", 0.0, 4.5, 12.56], ["Ta", 1.662, 2.687, 12.246], ["Ta", 0.0, 0.289, 12.265]]}, "run_times": ["r²SCAN relaxation of a bulk crystal, in VASP, 2 runs (4 atoms): 54 to 181 s each on 16 vCPUs (AMD EPYC, Intel Xeon).", "r²SCAN bands of a bulk crystal, in VASP (4 atoms): 4,726 s on 32 vCPUs (Intel Xeon).", "PBEsol relaxation of a bulk crystal, in VASP, 2 runs (4 atoms): 17 to 97 s each on 16 vCPUs (AMD EPYC).", "PBEsol bands of a bulk crystal, in VASP (4 atoms): 1,688 s on 32 vCPUs (Intel Xeon).", "RPBE relaxation of a bulk crystal, in VASP, 2 runs (4 atoms): 16 to 93 s each on 16 vCPUs (AMD EPYC, Intel Xeon).", "RPBE bands of a bulk crystal, in VASP (4 atoms): 1,651 s on 32 vCPUs (Intel Xeon).", "PBEsol bands with spin–orbit coupling of a bulk crystal, in VASP (4 atoms): 15,539 s on 32 vCPUs (Intel Xeon).", "PBEsol relaxation of a film, in VASP, 2 runs (16 atoms): 521 to 689 s each on 32 vCPUs (AMD EPYC, Intel Xeon).", "r²SCAN relaxation of a film, in VASP (16 atoms): 700 s on 32 vCPUs (AMD EPYC).", "r²SCAN single point of a film, in VASP, 2 runs (16 atoms): 659 to 999 s each on 32 vCPUs (AMD EPYC, Intel Xeon).", "r²SCAN bands of a film, in VASP (16 atoms): 1,370 s on 32 vCPUs (Intel Xeon).", "r²SCAN single point of a bulk crystal, in VASP (4 atoms): 228 s on 16 vCPUs (AMD EPYC).", "PBEsol bands of a film, in VASP (16 atoms): 988 s on 16 vCPUs (Intel Xeon).", "PBEsol single point of a bulk crystal, in VASP (4 atoms): 96 s on 16 vCPUs (AMD EPYC).", "RPBE bands of a film, in VASP (16 atoms): 528 s on 32 vCPUs (Intel Xeon).", "RPBE single point of a bulk crystal, in VASP (4 atoms): 173 s on 16 vCPUs (AMD EPYC).", "PBEsol bands with spin–orbit coupling of a film, in VASP (16 atoms): 4,537 s on 16 vCPUs (AMD EPYC)."]}